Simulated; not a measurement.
{"formula": "NaMn3(HPO4)2(PO4)", "space_group": "C2/c", "property": "effective masses", "method": {"name": "r²SCAN+U without spin–orbit coupling or phonons, as the bare bands' conductivity masses, averaged over each edge's carriers at 300 K", "program": "The DFT code and BoltzTraP2 26.3.1"}, "notes": ["A carrier's mass is the harmonic mean over directions.", "The distance to the next band is the least at one k-point, among the states within 0.1 eV of the edge.", "The moments are held in their order, which a real crystal may have lost at 300 K. Another order, even of nearly the same energy, can halve or double a heavy mass.", "These masses can depend strongly on the U, and with the same U two codes differed by a quarter in one of our tests. Real carriers in such a crystal may hop as small polarons, which are left out.", "Coordinates of k are in the reciprocal axes of the conventional cell.", "The remaining notes are on the crystal's structure and ground state.", "In our tests on oxides of divalent Mn or Ni, the gap in r²SCAN with a U was mostly too narrow, by up to 1.8 eV.", "r²SCAN+U can choose the wrong magnetic order, or give one to a crystal that really has none."], "caution": "Some of these results are doubtful; see the notes after them.", "structure": {"cell": {"a": 12.191, "b": 12.395, "c": 6.662, "beta": 114.63}, "sites": [["Na", "4e", 0, 0.0498, 0.25], ["Mn", "4e", 0, 0.7189, 0.25], ["Mn", "8f", 0.2145, 0.1618, 0.6337], ["H", "8f", 0.1242, 0.4921, 0.812], ["P", "4e", 0, 0.3192, 0.25], ["P", "8f", 0.2121, 0.1093, 0.1099], ["O", "8f", 0.0374, 0.2466, 0.4581], ["O", "8f", 0.1048, 0.3924, 0.2621], ["O", "8f", 0.1492, 0.0012, 0.0918], ["O", "8f", 0.1502, 0.4119, 0.8475], ["O", "8f", 0.1539, 0.1726, 0.8933], ["O", "8f", 0.212, 0.1751, 0.3026]], "relaxed_in": "r²SCAN+U (U = 1.7 eV on Mn)", "starting_structure": "a calculated one from the Materials Project"}, "values": {"electron_mass_mₑ": 0.5, "electron_masses_by_direction_mₑ": {"along a": 0.48, "along b": 0.51, "normal to the ab plane": 0.52}, "electron_density_of_states_mass_mₑ": 0.49, "effective_density_of_conduction_states_at_300_K_per_cm3": 8.7e+18, "conduction_bottom_at": "Γ", "distance_to_the_next_conduction_band_of_its_spin_eV": 0.61, "hole_mass_mₑ": 3.9, "hole_masses_by_direction_mₑ": {"along b": 1.8, "at 2° from a": 5.7, "at 2° from the normal to the ab plane": 32}, "hole_density_of_states_mass_mₑ": 5.3, "effective_density_of_valence_states_at_300_K_per_cm3": 3.1e+20, "valence_top_at": "zone-boundary point k = (0, 0, 0.5)", "distance_to_the_next_valence_band_of_its_spin_eV": 0.09}, "ground_state": {"method": "r²SCAN+U", "program": "dft", "energy_above_hull_meV_per_atom": 0, "magnetic_order": "antiferromagnetic", "kind_of_order_is_decided_in_this_method": false}, "notes_on_the_results": {"notes": ["The remaining notes are on the crystal's structure and ground state.", "The magnetic order is undecided, since the lowest states are too close to rank with confidence.", "The gap depends on the order: in r²SCAN+U and on the same k-points, another state, with a net moment of 5.0 μB per formula unit, has a gap that is 0.06 eV wider."], "on_the_method": {"known_error": "We have no test on magnets or on bands as narrow as its holes', whose masses depend strongly on the functional and the U, and whose real carriers often hop as small polarons."}}, "run_times": {"this_property": ["r²SCAN+U single point with band energies, 5 runs (42 atoms, 90 k-points, spin-polarised): from 82 s (bands at 39 k-points) to 7.2 min (bands at 320 k-points) on 16 vCPUs (AMD EPYC), summing to 26 min.", "BoltzTraP2, band interpolation and Boltzmann transport (42 atoms, 10 bands, 531 irreducible k-points): 5 s on 4 vCPUs (AMD EPYC).", "Together these used 6.9 vCPU-hours."]}}